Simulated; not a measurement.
{"formula": "Ca4O3F2", "space_group": "C2/m", "property": "lattice thermal conductivity", "of": {"temperature_K": 300}, "method": {"name": "the phonons' Boltzmann equation with three-phonon, four-phonon and isotope scattering, and wave-like tunnelling between branches, on forces from r²SCAN", "program": "The DFT code, phono3py 4.13 and FourPhonon 1.3, with our own scripts for the force constants", "known_error": "In our test of r²SCAN near 300 K on 44 crystals that are bonded in three dimensions, it lay typically 13% above single crystals' measured values and 50% above polycrystals', and one in ten was off by a factor of 2."}, "notes": ["The crystal is taken as perfectly ordered, and any mixing of its elements on one kind of site, as in a solid solution, would usually lower the conductivity, and greatly if their masses differ widely.", "The conductivity is a mean over directions, for the perfect lattice as it is at 0 K, whether or not that survives to this temperature.", "The force constants were fitted to the forces in 158 randomly displaced supercells, with Born charges found by perturbation theory with r²SCAN.", "The strongest bonds set the cubic forces' share, which says little of a loosely held atom.", "The carriers' medians are weighted by the heat that each mode carries, and that of the free path needn't be the product of the other two. These medians follow whichever modes still carry the heat, so more scattering can raise them.", "The carriers' speed along a direction is only its part that way, and the figures that name no direction are of the mean.", "Branches are counted from the lowest at each wavevector.", "The phonons' mesh has 1,050 wavevectors, and a listed mode's share of the heat is that of all its equivalent wavevectors together. The modes nearest Γ also stand for the longer waves that the mesh misses, so their shares, and those of the lowest frequencies, depend on the mesh.", "Tunnelling between branches is in the conductivity, and is left out of the shares of the heat and of the medians.", "An element's sites are numbered in the order in which the structure lists them.", "Wavevectors q are in the reciprocal axes of the conventional cell.", "The remaining notes are on the crystal's structure and ground state.", "The gap in r²SCAN is typically 20 to 30% too narrow, by our tests."], "values": {"conductivity_W_per_m_K": 7.6, "conductivity_by_axis_W_per_m_K": {"a": 6.6, "b": 11, "c": 6.6}, "principal_conductivities_W_per_m_K": [5.3, 7.0, 11], "isotopically_pure_conductivity_W_per_m_K": 7.7, "conductivity_in_100_nm_grains_W_per_m_K": 5.6, "conductivity_by_axis_within_one_100_nm_grain_W_per_m_K": {"a": 4.6, "b": 8.1, "c": 4.6}, "frequency_below_which_heat_is_carried_in_100_nm_grains_cm-1": {"50%": 119, "90%": 242}, "percent_of_heat_by_the_lowest_three_branches_in_100_nm_grains": 59, "lattice_thermal_diffusivity_mm2_per_s": 3.3, "isochoric_heat_capacity_MJ_per_m3_K": 2.3, "heat_carriers": {"median_free_path_nm": 22, "median_speed_km_per_s": 3.4, "median_lifetime_ps": 5.4, "percent_of_heat_capacity_that_carries_half_the_heat": 1.7}, "heat_carriers_along_the_best_direction": {"median_speed_km_per_s": 2.8, "median_lifetime_ps": 4.2, "percent_of_heat_capacity_that_carries_half_the_heat": 1.7}, "heat_carriers_along_the_worst_direction": {"median_speed_km_per_s": 2.4, "median_lifetime_ps": 6.6, "percent_of_heat_capacity_that_carries_half_the_heat": 0.79}, "frequency_below_which_heat_is_carried_cm-1": {"50%": 92, "90%": 225}, "percent_of_heat_by_frequency_cm-1": {"0 to 50": 24, "50 to 100": 30, "100 to 150": 16, "150 to 200": 14, "200 to 250": 9, "250 to 300": 2, "over 300": 5}, "percent_of_heat_by_branch": {"1": 27, "2": 24, "3": 19, "4": 6, "5": 5, "6": 3, "7 to 27": 17}, "modes_that_carry_the_most_heat": [{"branch": 2, "at": "q = (1/5, 1/15, −1/7)", "equivalent_wavevectors": 4, "frequency_cm-1": 41, "speed_km_per_s": 4.3, "lifetime_ps": 63, "percent_of_heat": 3.0}, {"branch": 1, "at": "q = (0, 1/15, 0)", "equivalent_wavevectors": 2, "frequency_cm-1": 21, "speed_km_per_s": 3.4, "lifetime_ps": 110, "percent_of_heat": 2.0}, {"branch": 3, "at": "q = (1/5, 0, −1/7)", "equivalent_wavevectors": 2, "frequency_cm-1": 46, "speed_km_per_s": 7.1, "lifetime_ps": 28, "percent_of_heat": 1.9}, {"branch": 3, "at": "q = (0, 1/15, 1/7)", "equivalent_wavevectors": 4, "frequency_cm-1": 64, "speed_km_per_s": 6.8, "lifetime_ps": 13, "percent_of_heat": 1.5}, {"branch": 3, "at": "q = (0, 1/15, 0)", "equivalent_wavevectors": 2, "frequency_cm-1": 51, "speed_km_per_s": 7.6, "lifetime_ps": 16, "percent_of_heat": 1.4}, {"branch": 1, "at": "q = (1/5, 1/15, −1/7)", "equivalent_wavevectors": 4, "frequency_cm-1": 31, "speed_km_per_s": 3.5, "lifetime_ps": 46, "percent_of_heat": 1.4}, {"branch": 1, "at": "q = (1/5, 0, −1/7)", "equivalent_wavevectors": 2, "frequency_cm-1": 23, "speed_km_per_s": 3.7, "lifetime_ps": 72, "percent_of_heat": 1.4}, {"branch": 1, "at": "q = (0, 0, 1/7)", "equivalent_wavevectors": 2, "frequency_cm-1": 22, "speed_km_per_s": 3.3, "lifetime_ps": 88, "percent_of_heat": 1.3}], "heat_capacity_weighted_anharmonic_linewidth_percent_of_frequency": 1.8, "cubic_forces_at_classical_thermal_displacements_percent_of_harmonic": 17, "four_phonon_percent_of_heat_carrying_phonons_scattering": 6, "tunnelling_percent_of_conductivity": 4}, "structure": {"cell": {"a": 11.384, "b": 3.371, "c": 8.601, "beta": 123.66}, "sites": [["Ca", "4i", 0.23, 0, 0.2945], ["Ca", "4i", 0.4077, 0, 0.108], ["O", "2a", 0, 0, 0], ["O", "4i", 0.1988, 0, 0.8134], ["F", "4i", 0.3668, 0, 0.6199]], "relaxed_in": "r²SCAN", "starting_structure": "a calculated one from the Alexandria database"}, "ground_state": {"method": "r²SCAN", "program": "dft", "energy_above_hull_meV_per_atom": 75, "magnetic_order": "none"}, "notes_on_the_results": {"notes": ["The direction of the lowest principal value lies 27° from the normal to b and c.", "The conductivity would be 7% higher without four-phonon scattering, and unchanged in the relaxation-time approximation.", "Our own correction for the longest sound waves, which phono3py's mesh samples poorly, gives 10% of the conductivity.", "The grains' walls are taken to scatter every phonon. The conductivity in grains includes 0.34 W/(m K) of tunnelling, which was calculated again with the walls' scattering added to the modes' widths. The values by axis within one grain include tunnelling.", "Tunnelling isn't calculated again for the mean values without four-phonon scattering and with one isotope of each element, but is held at 0.34 W/(m K).", "By the fitted force constants, the lowest optical mode at Γ is 131 cm⁻¹, with 82% of its kinetic energy on Ca (61% on Ca1 and 22% on Ca2) and 11% on F; and the lowest mode of the waves that double the cell, at q = (0, 0, 1/2), is 57 cm⁻¹, moving the atoms mostly along a, with 69% of its kinetic energy on Ca (36% on Ca2 and 33% on Ca1) and 22% on O (14% on O2). A mode can be low because its atoms are heavy, so these shares needn't show which atom is held most loosely.", "A separate calculation of its harmonic spectrum, by frozen waves, found no imaginary mode at its own wavevectors."]}, "run_times": {"this_property": ["Drawing of randomly displaced supercells: 2 s on 4 vCPUs (AMD EPYC).", "r²SCAN single point, 160 runs: from 6 s (27 atoms, 8 k-points) to 56 s (45 atoms, 8 k-points) on 4 vCPUs, summing to 58 min.", "r²SCAN single point, 2 runs (45 atoms, 12 k-points): 9 to 11 s each on 16 vCPUs.", "r²SCAN DFPT permittivity and Born charges with their ground state (9 atoms, 81 k-points, further k-points of its own for the field's response): 5 s on 16 vCPUs (AMD EPYC).", "phono3py and FourPhonon, phonon Boltzmann transport with three-phonon scattering and randomly sampled four-phonon processes, after a fit of force constants to given forces (9 atoms, 1,050 three-phonon q-points): 6.3 min on 16 vCPUs (AMD EPYC).", "Together these used 5.7 vCPU-hours."]}}